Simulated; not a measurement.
{"series": "Permittivity and gap: anatase TiO₂ with n times 1 Er for Ti and 1 Ta for Ti, in the lowest arrangement found, stress-free", "what_changes": "the share", "about": "These values are gathered from the members' own records, and the series may have further members that aren't given here. A pair of members is compared in the methods that have both. The methods disagree on it if two put it in opposite orders, each by more than any stated margin, and it's otherwise too close to tell if one is within that margin. Signs are counted likewise. A percentage is null where the mean size is within the margin. Agreement between methods doesn't show that they're right.", "quantities": [{"quantity": "1000 over the mean static permittivity", "methods_and_checks": [{"for": ["n = 0"], "about": "DFT in VASP at 0 K, in small ordered cells, from structures that the learned potential PET-MAD proposed. Each functional has its own relaxations. A ferroelectric cell's permittivity is that of one frozen domain. So a dopant or strain that makes it more polar can lower it here, and yet raise it at room temperature, by bringing the Curie point nearer. No such permittivity has a check against measurements. Of the checks against measurements that bear on such cells, r²SCAN+rVV10 passed 1 and missed 2, as the members' records say."}, {"for": ["n = 1 in 16 formula units, Ti₁₄ErTaO₃₂", "n = 1 in 8 formula units, Ti₆ErTaO₁₆"], "about": "DFT in VASP at 0 K, in small ordered cells, from structures that the learned potential PET-MAD proposed. Each functional has its own relaxations. A ferroelectric cell's permittivity is that of one frozen domain. So a dopant or strain that makes it more polar can lower it here, and yet raise it at room temperature, by bringing the Curie point nearer. No such permittivity has a check against measurements. Of the checks against measurements that bear on such cells, r²SCAN+rVV10 passed 1 and missed 3, as the members' records say. It missed the check of changes with doping and alloying. A doped cell is one arrangement in one shape of cell, either of which can decide the sign of a change."}], "members": [{"member": "n = 0", "r²SCAN+rVV10": 21.0, "PBEsol": 19.3, "LDA": 22.4}, {"member": "n = 1 in 16 formula units, Ti₁₄ErTaO₃₂", "note": "By formal charges, its ions' shifts give a polarisation in µC/cm² of 1.9 in r²SCAN+rVV10, 2.1 in PBEsol and 1.6 in the LDA. Its own record lists a doubt.", "r²SCAN+rVV10": 20.7, "PBEsol": 18.8, "LDA": 20.8}, {"member": "n = 1 in 8 formula units, Ti₆ErTaO₁₆", "note": "By formal charges, its ions' shifts give a polarisation in µC/cm² of 4.4 in r²SCAN+rVV10, 4.4 in PBEsol and 4 in the LDA. Its own record lists a doubt.", "r²SCAN+rVV10": 20.3, "PBEsol": 20.1, "LDA": 14.2}], "agreement": {"margin": 0.4, "all methods": {"on_each_member's_sign": {"agree": 3, "disagree": 0}, "on_each_pair's_order": {"agree": 0, "disagree": 2, "too_close_to_tell": 1}}, "PBEsol against r²SCAN+rVV10": {"on_each_member's_sign": {"agree": 3, "disagree": 0}, "on_each_pair's_order": {"agree": 0, "disagree": 1, "too_close_to_tell": 2}, "mean_difference": -1.27, "mean_absolute_difference_as_percent_of_the_mean_size": 6.1, "mean_absolute_difference_in_changes_between_members_as_percent_of_their_mean_size": 242.9}, "LDA against r²SCAN+rVV10": {"on_each_member's_sign": {"agree": 3, "disagree": 0}, "on_each_pair's_order": {"agree": 1, "disagree": 0, "too_close_to_tell": 2}, "mean_difference": -1.53, "mean_absolute_difference_as_percent_of_the_mean_size": 12.3, "mean_absolute_difference_in_changes_between_members_as_percent_of_their_mean_size": 1071.4}}}, {"quantity": "the permittivity between fields of ±1 MV/cm along the most polarisable axis", "methods_and_checks": [{"for": ["n = 0"], "about": "DFT in VASP at 0 K, in small ordered cells, from structures that the learned potential PET-MAD proposed. Each functional has its own relaxations. Of the checks against measurements that bear on such cells, r²SCAN+rVV10 passed none and missed 1, as the members' records say."}, {"for": ["n = 1 in 16 formula units, Ti₁₄ErTaO₃₂", "n = 1 in 8 formula units, Ti₆ErTaO₁₆"], "about": "DFT in VASP at 0 K, in small ordered cells, from structures that the learned potential PET-MAD proposed. Each functional has its own relaxations. Of the checks against measurements that bear on such cells, r²SCAN+rVV10 passed none and missed 1, as the members' records say. A doped cell is one arrangement in one shape of cell, either of which can decide the sign of a change."}], "members": [{"member": "n = 0", "r²SCAN+rVV10": 57.3, "PBEsol": 62.6, "LDA": 53.1}, {"member": "n = 1 in 16 formula units, Ti₁₄ErTaO₃₂", "note": "Its own record lists a doubt.", "r²SCAN+rVV10": 61.7, "PBEsol": 69.1, "LDA": 56.8}, {"member": "n = 1 in 8 formula units, Ti₆ErTaO₁₆", "note": "The field switches it in r²SCAN+rVV10 and PBEsol. Its own record lists a doubt.", "r²SCAN+rVV10": 92.5, "PBEsol": 100.0, "LDA": 78.7}], "agreement": {"margin": 2.4, "all methods": {"on_each_member's_sign": {"agree": 3, "disagree": 0}, "on_each_pair's_order": {"agree": 3, "disagree": 0}}, "PBEsol against r²SCAN+rVV10": {"on_each_member's_sign": {"agree": 3, "disagree": 0}, "on_each_pair's_order": {"agree": 3, "disagree": 0}, "mean_difference": 6.73, "mean_absolute_difference_as_percent_of_the_mean_size": 9.6, "mean_absolute_difference_in_changes_between_members_as_percent_of_their_mean_size": 6.2}, "LDA against r²SCAN+rVV10": {"on_each_member's_sign": {"agree": 3, "disagree": 0}, "on_each_pair's_order": {"agree": 3, "disagree": 0}, "mean_difference": -7.63, "mean_absolute_difference_as_percent_of_the_mean_size": 10.8, "mean_absolute_difference_in_changes_between_members_as_percent_of_their_mean_size": 27.3}}}, {"quantity": "the gap, in eV", "methods_and_checks": [{"for": ["n = 0"], "about": "DFT in VASP at 0 K, in small ordered cells, from structures that the learned potential PET-MAD proposed. Each functional has its own relaxations, but for the hybrids and any G₀W₀, which are on the r²SCAN+rVV10 structures. Of the checks against measurements that bear on such cells, HSE06 passed 1 and missed none, as the members' records say."}, {"for": ["n = 1 in 16 formula units, Ti₁₄ErTaO₃₂", "n = 1 in 8 formula units, Ti₆ErTaO₁₆"], "about": "DFT in VASP at 0 K, in small ordered cells, from structures that the learned potential PET-MAD proposed. Each functional has its own relaxations, but for the hybrids and any G₀W₀, which are on the r²SCAN+rVV10 structures. Of the checks against measurements that bear on such cells, HSE06 passed 1 and missed none, as the members' records say. A doped cell is one arrangement in one shape of cell, either of which can decide the sign of a change."}], "members": [{"member": "n = 0", "r²SCAN+rVV10": 2.55, "PBEsol": 2.14, "LDA": 2.11, "HSE06": 3.69, "dielectric-dependent hybrid": 3.5, "G₀W₀": 3.91}, {"member": "n = 1 in 16 formula units, Ti₁₄ErTaO₃₂", "note": "Its own record lists a doubt.", "r²SCAN+rVV10": 2.52, "PBEsol": 2.13, "LDA": 2.09, "HSE06": 3.66, "dielectric-dependent hybrid": 3.56}, {"member": "n = 1 in 8 formula units, Ti₆ErTaO₁₆", "note": "Its own record lists a doubt.", "r²SCAN+rVV10": 2.5, "PBEsol": 2.11, "LDA": 2.07, "HSE06": 3.64, "dielectric-dependent hybrid": 3.64}], "agreement": {"margin": 0.02, "all methods": {"on_each_member's_sign": {"agree": 3, "disagree": 0}, "on_each_pair's_order": {"agree": 0, "disagree": 2, "too_close_to_tell": 1}}, "PBEsol against r²SCAN+rVV10": {"on_each_member's_sign": {"agree": 3, "disagree": 0}, "on_each_pair's_order": {"agree": 1, "disagree": 0, "too_close_to_tell": 2}, "mean_difference": -0.397, "mean_absolute_difference_as_percent_of_the_mean_size": 15.7, "mean_absolute_difference_in_changes_between_members_as_percent_of_their_mean_size": 40.0}, "LDA against r²SCAN+rVV10": {"on_each_member's_sign": {"agree": 3, "disagree": 0}, "on_each_pair's_order": {"agree": 1, "disagree": 0, "too_close_to_tell": 2}, "mean_difference": -0.433, "mean_absolute_difference_as_percent_of_the_mean_size": 17.2, "mean_absolute_difference_in_changes_between_members_as_percent_of_their_mean_size": 20.0}, "HSE06 against r²SCAN+rVV10": {"on_each_member's_sign": {"agree": 3, "disagree": 0}, "on_each_pair's_order": {"agree": 2, "disagree": 0, "too_close_to_tell": 1}, "mean_difference": 1.14, "mean_absolute_difference_as_percent_of_the_mean_size": 45.2, "mean_absolute_difference_in_changes_between_members_as_percent_of_their_mean_size": 0.0}, "dielectric-dependent hybrid against r²SCAN+rVV10": {"on_each_member's_sign": {"agree": 3, "disagree": 0}, "on_each_pair's_order": {"agree": 0, "disagree": 2, "too_close_to_tell": 1}, "mean_difference": 1.04, "mean_absolute_difference_as_percent_of_the_mean_size": 41.3, "mean_absolute_difference_in_changes_between_members_as_percent_of_their_mean_size": 380.0}}}]}